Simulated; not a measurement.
{"formula": "Ag2GeSbSe4", "space_group": "Pmn2_1", "property": "electric field gradients and quadrupole couplings", "method": {"name": "r²SCAN+rVV10", "program": "dft", "known_error": "In our tests on 74 crystals, 83 quadrupole couplings of various elements lay typically 10% from the measured ones, and within 25% four times in five, though small ones can be far off."}, "notes": ["The gradients are for atoms at rest. Vzz is the tensor's principal value of largest size. A coupling is the size of eQVzz/h, for the isotope's tabulated quadrupole moment Q (Stone, IAEA, INDC(NDS)-0833, 2021). A site's number counts its element's sites in the structure's order.", "Spin–orbit coupling is left out, which can move the gradients at and beside Sb. In our tests it moved some heavy elements' by next to nothing, and Bi's in Bi₂Se₃ by over half."], "caution": "Some of these results are doubtful; see the notes after them.", "structure": {"cell": {"a": 11.143, "b": 5.631, "c": 5.659}, "sites": [["Ag", "4b", 0.25, 0.252, 0], ["Ge", "2a", 0, 0.26, 0.5085], ["Sb", "2a", 0, 0.753, 1.0015], ["Se", "2a", 0, 0.239, 0.9664], ["Se", "2a", 0, 0.724, 0.4802], ["Se", "4b", 0.2469, 0.2468, 0.4928]], "relaxed_in": "r²SCAN+rVV10", "starting_structure": "a calculated one from the Alexandria database"}, "values": {"sites": {"Ag": {"Vzz_1e21_V_per_m2": null}, "Ge": {"Vzz_1e21_V_per_m2": 1.74, "asymmetry": 0.08, "isotope": "73Ge", "quadrupole_coupling_size_MHz": 8.24, "highest_NQR_line_MHz": 1.37}, "Sb": {"Vzz_1e21_V_per_m2": -3.19, "asymmetry": 0.95, "Vzz_axis": "along a (towards a neighbouring Se)", "isotope": "121Sb", "quadrupole_coupling_size_MHz": 41.8, "highest_NQR_line_MHz": 11.2}, "Se1": {"Vzz_1e21_V_per_m2": -15.1, "asymmetry": 0.86}, "Se2": {"Vzz_1e21_V_per_m2": -15.2, "asymmetry": 0.9}, "Se3": {"Vzz_1e21_V_per_m2": 15.5, "asymmetry": 0.03}}}, "ground_state": {"method": "r²SCAN+rVV10", "program": "dft", "energy_above_hull_meV_per_atom": 80, "magnetic_order": "none"}, "notes_on_the_results": {"notes": ["In 10²¹ V/m², Vzz comes out as +0.61 (asymmetry 0.25) at Ag. That isn't given as a value, since it changes much with the k-points.", "At Sb, a coarser mesh of k-points changes the gradient by 6%.", "By Löwdin's projections, Sb's p orbital along the axis of Vzz holds 0.87 electrons, and the two across it 0.85 each on average. These counts move charge from anions to cations, so they compare only between sites with like neighbours, and to about 0.03 electron. In our tests an imbalance of under 0.2 electron followed the gradient poorly.", "At Ge, Se1, Se2 and Se3, a coarser mesh of k-points may change the gradient by up to a quarter, or by 0.04 × 10²¹ V/m² where it is small.", "Where the asymmetry is near 1, Vzz's sign and axis say little.", "The remaining notes are on the crystal's structure and ground state.", "The crystal's relaxation moved far from the starting structure.", "Started from a learned potential's guess instead, DFT relaxes the crystal into another form, with space group Pmn2_1 and 25.08 Å³ per atom, which is 4 meV per atom lower."]}, "run_times": {"this_property": ["r²SCAN+rVV10 single point with electric field gradients, 2 runs (16 atoms): 26 s (280 k-points) and 58 s (512 k-points) on 16 vCPUs (AMD EPYC).", "r²SCAN+rVV10 single point (16 atoms, 252 k-points): 40 s on 16 vCPUs (AMD EPYC).", "Together these used 33 vCPU-minutes."]}}